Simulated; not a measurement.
{"formula": "Ca2CeZrN4", "space_group": "P2/m", "property": "relaxed structure and formation energy", "method": {"name": "r²SCAN", "program": "dft", "known_error": "On compounds other than oxides and halides in our tests, it missed measured formation enthalpies by 0.06 eV per atom and volumes by 1.6% on average. Its competing phases and elements may have used any of our builds. Put on one zero, their energies agreed within 0.13 meV per atom in nine of ten, but about one magnetic run in fifty ended in another state."}, "notes": ["A learned potential took the relaxation's first steps, and DFT finished it. No distortion of lower symmetry was looked for, except any that an order of spins or orbitals brings, so the crystal may be unstable against one.", "The hull is built from a list of measured and predicted phases of these elements, in the same method. Most of those were relaxed by a learned potential and then loosely by DFT, which in a few left the potential's cell as it was.", "In our tests the cohesive energies of 22 transition metals missed by 0.4 eV per atom on average, and a compound carries its elements' errors in proportion.", "A label such as Ca1 counts that element's sites, in the structure's order.", "Through its 6 N, Ca1 shares edges with 6 Ca, 4 Ce and 2 Zr, and corners with 6 Zr. Through its 6 N, Ca2 shares edges with 6 Ca, 2 Ce and 4 Zr, and corners with 6 Ce. Through its 6 N, Ce shares edges with 6 Ca, 2 Ce and 4 Zr, and corners with 6 Ca. Through its 6 N, Zr shares edges with 6 Ca, 4 Ce and 2 Zr, and corners with 6 Ca.", "The formation energy is relative to fcc Ca, fcc Ce, ω-Zr (lower in r²SCAN than its usual form) and N₂ molecules.", "Our list of phases has no other structure of this formula, so none was compared.", "The gap in r²SCAN is typically 20 to 30% too narrow, by our tests."], "structure": {"cell": {"a": 5.967, "b": 3.433, "c": 5.973, "beta": 109.27}, "sites": [["Ca", "1a", 0, 0, 0], ["Ca", "1e", 0.5, 0.5, 0], ["Ce", "1f", 0, 0.5, 0.5], ["Zr", "1g", 0.5, 0, 0.5], ["N", "2m", 0.2546, 0, 0.7179], ["N", "2n", 0.2701, 0.5, 0.282]], "relaxed_in": "r²SCAN", "before_relaxation": {"source": "a calculated one from the Alexandria database", "space_group": "P2/m", "cell": {"a": 5.994, "b": 3.451, "c": 6.004, "beta": 109.26}, "sites": [["Ca", "1a", 0, 0, 0], ["Ca", "1e", 0.5, 0.5, 0], ["Ce", "1f", 0, 0.5, 0.5], ["Zr", "1g", 0.5, 0, 0.5], ["N", "2m", 0.2533, 0, 0.7177], ["N", "2n", 0.269, 0.5, 0.2816]]}}, "values": {"formation_energy_eV_per_atom": -1.623, "energy_above_hull_meV_per_atom": 22, "cohesive_energy_eV_per_atom": 5.75, "band_gap_eV": 1.1, "gap_is_direct": false, "least_direct_gap_eV": 1.2, "density_g_per_cm3": 5.28, "volume_Å3_per_atom": 14.44, "magnetic_order": "none", "dimensions_of_bonding": 3, "is_polar": false, "nearest_neighbours_Å": {"Zr–N": 2.26, "Ce–N": 2.38, "Ca–N": 2.5}, "neighbours": {"Ca1": "6 N (4 at 2.57 and 2 at 2.61 Å) [CaN₆ octahedron, angles 84 to 96°]", "Ca2": "6 N (2 at 2.50 and 4 at 2.51 Å) [CaN₆ octahedron, angles 83 to 97°]", "Ce": "6 N at 2.38 Å, 2 Ce at 3.43 Å, 4 Zr at 3.44 Å and 6 Ca (4 at 3.44 and 2 at 3.46 Å) [CeN₆ octahedron, angles 83 to 97°]", "Zr": "6 N (2 at 2.26 and 4 at 2.31 Å), 2 Zr at 3.43 Å, 4 Ce at 3.44 Å and 6 Ca (4 at 3.44 and 2 at 3.46 Å) [ZrN₆ octahedron, angles 84 to 96°]", "N1": "1 Zr at 2.26 Å, 2 Ce at 2.38 Å and 3 Ca (2 at 2.51 and 1 at 2.61 Å)", "N2": "2 Zr at 2.31 Å, 1 Ce at 2.38 Å and 3 Ca (1 at 2.50 and 2 at 2.57 Å)"}, "shortest_distances_of_other_pairs_Å": {"Ca–Ca": 3.43}, "lowest_mixture_of_other_formulas": [{"formula": "CaCeN2", "space_group": "R-3m", "share_of_atoms": 0.5, "formation_energy_eV_per_atom": -1.522, "structure_is_by_analogy": true}, {"formula": "CaZrN2", "space_group": "R-3m", "share_of_atoms": 0.5, "formation_energy_eV_per_atom": -1.767, "structure_is_from": "the Materials Project"}], "energy_above_that_mixture_meV_per_atom": 22}, "notes_on_the_results": {"notes": ["No moments survive from a start with parallel spins.", "The band gap is indirect, from the zone-boundary point k = (0.5, 0.5, −0.5) to Γ. The least direct gap lies at the zone-boundary point k = (0.5, 0.5, −0.5). Here k is in the reciprocal axes of the conventional cell."]}, "run_times": {"relaxation_and_ground_state": ["The learned potential PET-MAD, first guess at the structure, which DFT may not use (8 atoms): 12 s on 4 vCPUs (Intel Xeon).", "r²SCAN single point, 2 runs (8 atoms): 11 s (336 k-points) and 14 s (80 k-points, spin-polarised) on 4 vCPUs (Intel Xeon).", "r²SCAN relaxation (8 atoms, 80 k-points, 5 steps): 8 s on 4 vCPUs (Intel Xeon).", "r²SCAN single point with band energies, 2 runs (8 atoms, 80 k-points): 9 s (bands at 163 k-points) and 10 s (bands at 22 k-points) on 4 vCPUs (Intel Xeon).", "Together these used 4.3 vCPU-minutes."]}}